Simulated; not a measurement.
{"series": "Guests as interstitials at the Σ3 (112)[1-10] symmetric tilt boundary of CoAl (CsCl type)", "what_changes": "the guest", "about": "These values are gathered from the members' own records, and the series may have further members that aren't given here. A pair of members is compared in the methods that have both. The methods disagree on it if two put it in opposite orders, each by more than any stated margin, and it's otherwise too close to tell if one is within that margin. Signs are counted likewise. A percentage is null where the mean size is within the margin. Agreement between methods doesn't show that they're right.", "quantities": [{"quantity": "segregation energy, in eV: the guest's lowest form at the boundary less its lowest in the bulk, so negative where it's bound", "methods_and_checks": ["A guest is kept to its named sort of site, in the bulk too, though it may prefer another. In our tests on 6 cases in conducting compounds, twice the area moved the lowest segregation energy by 0.03 eV on average (3% of the mean size, and at most 0.05 eV), and the change in the work of separation by 0.02 eV on average (2% of the mean size, and at most 0.03 eV). Harder searches on other potentials found a form over 0.05 eV lower, in the bulk or at the boundary, in 1 of 20 random cases, and on the faces in 1 of 20. The wider cells were of NiAl, RuAl and TiN, the searches were in those, ZrN and TaN, and neither had a silicide or an antisite. An added guest in a conducting compound has many forms. Too few measurements could be compared to pass or fail our segregation energies in conducting compounds. Against the only one, a loosely measured free energy in NiAl, r²SCAN bound the guest too strongly, by 438% of the measured size."], "members": [{"member": "B as an interstitial"}, {"member": "C as an interstitial"}, {"member": "O as an interstitial"}, {"member": "F as an interstitial"}]}, {"quantity": "change in the ideal work of separation, in eV for each guest, when the boundary is parted into two free faces, with the guest in its lowest form on or just under either face", "methods_and_checks": ["A guest is kept to its named sort of site, in the bulk too, though it may prefer another. In our tests on 6 cases in conducting compounds, twice the area moved the lowest segregation energy by 0.03 eV on average (3% of the mean size, and at most 0.05 eV), and the change in the work of separation by 0.02 eV on average (2% of the mean size, and at most 0.03 eV). Harder searches on other potentials found a form over 0.05 eV lower, in the bulk or at the boundary, in 1 of 20 random cases, and on the faces in 1 of 20. The wider cells were of NiAl, RuAl and TiN, the searches were in those, ZrN and TaN, and neither had a silicide or an antisite. An added guest in a conducting compound has many forms. Too few measurements could be compared to pass or fail our changes to cohesion in conducting compounds. r²SCAN had the right sign for 0 of 2 guests that mechanical tests find to strengthen NiAl's boundaries, or for 2 of 2 with the guest left where the cut finds it. No other compound was checked."], "members": [{"member": "B as an interstitial"}, {"member": "C as an interstitial"}, {"member": "O as an interstitial"}, {"member": "F as an interstitial"}]}]}